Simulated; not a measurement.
{"formula": "Sc2PdSi3", "space_group": "Cm", "property": "Bader charges", "method": {"name": "r²SCAN, with Bader's analysis of the density", "program": "our DFT code", "known_error": "In our tests on over 100 crystals, our DFT code's and VASP's mean charges of an element differed by 0.01 e in the median, and by about 0.3 e at most, in perchlorates, where our DFT code's match a calculation with all the electrons."}, "notes": ["Sites are numbered by element in the order of the structure's list, and are given only where an element's atoms differ by 0.05 e or more.", "A Bader charge is not an oxidation state: in a salt it's usually smaller, and in an alloy it also counts how the atoms share the space.", "Our own script averages the atoms' charges, and gives any maximum of the density on a bond between two like atoms of a non-metal or metalloid to those atoms.", "Electrons between the atoms, as in an electride, count as an atom's unless the density has a maximum there."], "structure": {"cell": {"a": 9.859, "b": 4.02, "c": 6.532, "beta": 131.11}, "sites": [["Sc", "2a", 0, 0, 0], ["Sc", "2a", 0.1177, 0, 0.6249], ["Pd", "2a", 0.3908, 0, 0.2167], ["Si", "2a", 0.3974, 0, 0.6077], ["Si", "2a", 0.7036, 0, 0.4255], ["Si", "2a", 0.7159, 0, 0.0254]], "relaxed_in": "r²SCAN", "starting_structure": "a calculated one from the Alexandria database"}, "values": {"mean_charges_e": {"Sc": 1.51, "Pd": -1.28, "Si": -0.58}, "charges_of_unlike_sites_e": {"Si1": -0.71, "Si2": -0.59, "Si3": -0.44}, "mean_basin_volumes_Å3": {"Sc": 11.0, "Pd": 20.6, "Si": 18.3}}, "ground_state": {"method": "r²SCAN", "program": "our DFT code", "energy_above_hull_meV_per_atom": 83, "magnetic_order": "none"}, "notes_on_the_results": {"notes": ["The remaining notes are on the crystal's structure and ground state.", "Another structure of this formula, one built by analogy with a form of Y₂PdSi₃, in space group P6/mmm, lies 37 meV per atom below the crystal."]}, "run_times": {"this_property": ["Our DFT code, r²SCAN single point with Bader charges (6 atoms, 1,008 k-points): 48 s on 4 vCPUs (Intel Xeon)."]}}